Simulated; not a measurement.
{"formula": "Sr3Te2S", "space_group": "I4/mmm", "property": "point defect", "of": {"defect": "Te vacancy"}, "method": {"name": "r²SCAN+rVV10 supercell at one k-point, searched from several starting structures in PBEsol, corrected for its size, and set against HSE06's band edges", "program": "VASP 6.6.1, with our DFT code for the band edges and the permittivity, and pydefect 0.10.1 for the correction", "known_error": "Seven anion vacancies' levels were 0.6 eV from measured ones on average; formation energies were 0.5 eV off for Schottky and Frenkel pairs, nearly all in halides, and a like calculation of neutral oxygen vacancies was 0.8 eV off."}, "notes": ["Charges from +2 to 0 were calculated, in a supercell of 54 atoms whose images lie 13.7 Å apart. There, at one mean-value k-point, away from Γ, VASP relaxed seven defect structures with PBEsol, and then, with r²SCAN+rVV10, the best at each charge that the defect held. A relaxation stops, often at its first step in the second functional, once it is predicted to gain under 4 meV more in the first or 8 meV in the second, and that gain is counted. One that runs out of steps may have up to 50 meV left. The size correction (after Kumagai and Oba) uses a static permittivity of 10.3 to 15.3 by axis.", "The remaining notes are on the crystal's structure and ground state.", "The gap in r²SCAN+rVV10 is typically 20 to 30% too narrow, by our tests.", "With spin–orbit coupling a gap in r²SCAN+rVV10 is usually too narrow, so it needn't be nearer the real one than the gap without."], "caution": "Some of these results are doubtful; see the notes after them.", "values": {"host_band_gap_eV": 2.5, "stable_charges": [2, 1, 0], "further_charges_may_be_stable": true, "transition_levels": [{"charges": "+2/+1", "above_valence_band_eV": 0.92, "below_conduction_band_eV": 1.58}, {"charges": "+1/0", "above_valence_band_eV": 2.05, "below_conduction_band_eV": 0.45}], "formation_energy_with_fermi_level_at_valence_band_top_eV": {"+2": -2.59, "+1": -1.67, "0": 0.38}, "formation_energy_with_fermi_level_in_mid_gap_eV": -0.42, "growth_for_these_energies": {"favours_the_defect": "most", "chemical_potentials_from_elements_at_0_K_eV": {"Te": -4.08}, "in_equilibrium_with": ["the phases into which the crystal would decompose, in its place", "elemental Sr", "solid SrTe from the Materials Project"]}, "opposite_growth": {"chemical_potentials_from_elements_at_0_K_eV": {"Te": 0.0}, "in_equilibrium_with": ["the phases into which the crystal would decompose, in its place", "elemental Te"], "adds_to_formation_energy_eV": 4.08}, "unpaired_electrons": {"+2": 0, "+1": 1, "0": 0}, "capture_of_a_carrier": {"charge_before": 2, "captures": "electron", "zero_phonon_line_eV": 1.58, "relaxation_energy_eV": 0.45, "mean_phonon_energy_meV": 18, "huang_rhys_factor": 25.5, "classical_barrier_to_nonradiative_capture_eV": 0.7, "emission_peak_if_radiative_eV": 1.12, "emission_width_at_300_K_eV": 0.37}}, "structure": {"cell": {"a": 4.589, "c": 19.305}, "sites": [["Sr", "2a", 0, 0, 0], ["Sr", "4e", 0, 0, 0.3433], ["Te", "4e", 0, 0, 0.168], ["S", "2b", 0, 0, 0.5]], "relaxed_in": "r²SCAN+rVV10", "starting_structure": "a calculated one from the Alexandria database"}, "ground_state": {"method": "r²SCAN+rVV10", "program": "our DFT code", "energy_above_hull_meV_per_atom": 64, "magnetic_order": "none"}, "notes_on_the_results": {"notes": ["Aligned by the mean electrostatic potential, HSE06's valence-band top lies 0.28 eV below r²SCAN+rVV10's, and its conduction-band bottom 0.15 eV above r²SCAN+rVV10's, whose gap is 2.07 eV with the supercell's settings. These values leave out spin–orbit coupling, which narrows the ground state's gap by 0.26 eV. Unless it is said below, a deep level stays put while those edges move, so its depth changes by that edge's shift.", "At a charge of +2, its 6 nearest Sr (at first 3.24 to 3.38 Å away) move about 0.15 Å outwards. At a charge of +1, with one unpaired electron and 54% of the atoms' spin on five Sr, its 6 nearest Sr (at first 3.24 to 3.38 Å away) move by under 0.05 Å on average. At a charge of 0, its 6 nearest Sr (at first 3.24 to 3.38 Å away) move about 0.1 Å inwards.", "These energies put the crystal 64 meV per atom above its competing phases of other formulas, so it is taken as level with them, which narrows the chemical potentials' range or fixes them.", "At a charge of +2 the defect can capture an electron from the conduction-band bottom, which frees 1.58 eV. The atoms then move, by 3.7 amu^½ Å in mass-weighted distance, and give 0.45 eV to phonons, so the emission peaks at 1.12 eV. Of that relaxation, 0.22 eV is the correction for the cell's size, mostly for the ions' polarisation beyond it. The motion and its forces are only those within the cell. By the forces that set off that motion, the phonons' mean energy is 18 meV, and so the Huang–Rhys factor is 25. That makes the band 0.21 eV wide at half its height in the cold, and 0.37 eV at 300 K. The two states' parabolas cross 0.70 eV up, which is the classical barrier to capture without light. Any error in HSE06's gap passes into these energies. Stiff modes rule the phonons' mean energy, so the Huang–Rhys factor is a lower bound. In our tests in GaN, this method's emission peaks were 0.15 to 0.9 eV too low.", "No run was made at a negative charge, since the search stops where PBEsol shows no level of the defect's own for more electrons, so such a state isn't ruled out.", "With the Fermi level at the valence-band top, S on Te's site and a distant vacancy of S together cost 0.5 eV less, so there this vacancy may turn into such a pair.", "With the Fermi level less than 1.67 eV above the valence-band top its energy is below zero, so it would form until it had pushed the Fermi level back. No growth is in equilibrium with so unstable a crystal. Its own atoms' chemical potentials are on average 0.06 eV higher than those that are used, and one element's may be many times that, which would shift the formation energies, but not the levels.", "HSE06 often makes so wide a gap too narrow, by a few tenths of an eV or, in the widest, by over 2 eV, so levels may lie further from one edge or both than is given, and one just inside the true gap may be missed. The edges' error also passes into the formation energies of charged states, and of those with a shallow or localised carrier."]}, "run_times": {"this_property": ["Our DFT code, r²SCAN single point, 2 runs (6 atoms): 5 s (75 k-points) and 7 s (243 k-points) on 4 vCPUs (AMD EPYC).", "Our DFT code, r²SCAN single point with band energies, 4 runs (6 atoms): from 5 s (75 k-points, bands at 6 k-points) to 10 s (75 k-points, bands at 50 k-points) on 4 vCPUs, summing to 30 s.", "Our DFT code, HSE06 single point with band energies (6 atoms, 75 k-points, bands at 3 k-points): 66 s on 16 vCPUs (Intel Xeon).", "Our DFT code, r²SCAN DFPT Γ-point phonons, permittivity and Born charges with their ground state (6 atoms, 72 k-points, further k-points of its own for the field's response): 26 s on 16 vCPUs (Intel Xeon).", "pydefect, finite-size charge corrections, 8 runs: 2 s each on 4 vCPUs (AMD EPYC), summing to 16 s.", "Its runs, timed or not, include those on the perfect crystal, and any on an element, but not those behind its hull of competing phases."]}}